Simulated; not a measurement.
{"material": "amorphous Zn₇₄Mg₂₆ oxide", "nominal_atomic_percent": {"Mg": 13.0, "O": 50.0, "Zn": 37.0}, "how_its_cells_were_made": "The learned potential PET-MAD-S 1.6 cooled 6 melts of about 100 atoms (starting temperature 2400 to 2700 K) at 53 to 59 K/ps, with its pressure corrected to DFT's, to 45% of their starting temperature, and then to 300 K in a few ps. VASP, in r²SCAN+rVV10 without spin, then relaxed each glass's atoms and volume at 0 K. Springs kept the hot anions from pairing. So fast a quench leaves more disorder than a real glass has, and the composition may really crystallise or unmix.", "cells": 6, "density": {"method": "The volume that VASP's r²SCAN+rVV10 gave after the learned potential's quench.", "known_error": "It was 4% from the measured density (root mean square) in 45 oxide glasses and dense films.", "g_per_cm3": 4.87}, "thermal_conductivity": {"method": "Calculated by the harmonic theory of Allen and Feldman, in r²SCAN+rVV10 without spin, by our plane-wave PAW DFT code. That relaxed each cell's atoms again at its volume, to 0.003 eV/Å, and found its force constants by perturbation theory, at 500 eV and Γ. They were interpolated to 4×4×4 wavevectors, with the long-ranged forces of the Born charges. A mode's diffusivity sums its couplings to the others by the heat flux, and we gave that sum's delta function a Gaussian's standard deviation of 1 to 1.1 meV, which is four spacings of the lower half of the modes. The modes have Bose–Einstein statistics, and the structure is frozen at every temperature. Anharmonicity, the long free paths of sound waves, any electrons' heat and a film's interfaces are left out.", "known_error": "It usually reads low, and it failed its check on films. For about 55 bulk oxide glasses at room temperature, it gave a median 0.8 of the measured value, and 0.65 to 1.1 for eight in ten. About a quarter of those were measured as diffusivities, which we multiplied by our own heat capacities. For 19 oxide and nitride films the median was 0.8 too, but that range was 0.5 to 1.6, and it predicted the changes between one laboratory's films no better than assuming none. In–Zn and In–Ga–Zn oxides read 0.45 to 0.75, and no oxide of Hf or Zr could be checked. Other temperatures are nearly unchecked, and the cold values can be much lower still, as Si₃N₄'s was at 100 K.", "numerical_tests": "In tests on three to fourteen oxide cells each, other k-points, a higher cutoff or HSE06 moved the value at 300 K by under 2%. Twice the atoms moved Al₂O₃'s by 2%, and SiO₂'s by −1 ± 8%. VASP's force constants, with our own sum, agreed within 3% in two cells.", "at_300_k_w_per_m_k": 0.81, "its_standard_error_over_the_cells": 0.01, "by_cell_at_300_k_w_per_m_k": {"1": 0.817, "2": 0.812, "3": 0.82, "4": 0.803, "5": 0.762, "6": 0.849}, "thermal_diffusivity_at_300_k_mm2_per_s": 0.298, "by_temperature_w_per_m_k": {"100 K": 0.463, "150 K": 0.603, "200 K": 0.7, "250 K": 0.765, "300 K": 0.81, "400 K": 0.864, "500 K": 0.893, "600 K": 0.91}}, "minimum_thermal_conductivity": {"method": "Cahill and Pohl's formula, for comparison, with the speeds of sound from Voigt's averages of VASP's r²SCAN+rVV10 elastic constants. For those a learned potential proposed how the ions follow a strain.", "known_error": "For about 75 oxides and nitrides, the value at 300 K was a median 1.0 times the measured one, and 0.7 to 1.6 for eight in ten. Such cells' Young's moduli average about a fifth under the measured ones, so the speeds are probably a tenth low.", "longitudinal_and_transverse_speeds_km_per_s": [5.5, 2.7], "at_300_k_w_per_m_k": 1.0, "at_high_temperature_w_per_m_k": 1.2}, "thermodynamics": {"method": "Our harmonic sums over the same r²SCAN+rVV10 modes of our DFT code, at constant volume.", "known_error": "They weren't checked against measurements. They leave out anharmonicity, expansion, the glass transition and the configurational entropy.", "heat_capacity_j_per_g_k": {"100 K": 0.248, "150 K": 0.362, "200 K": 0.45, "250 K": 0.514, "300 K": 0.558, "400 K": 0.613, "500 K": 0.643, "600 K": 0.661}, "vibrational_entropy_at_300_k_j_per_k_and_mole_of_atoms": 21.9, "zero_point_energy_mev_per_atom": 61.1}, "vibrations": {"method": "Our sums over the same harmonic r²SCAN+rVV10 modes and Allen–Feldman diffusivities of our DFT code, with the cells pooled. A participation ratio is 1 where all atoms share a mode's energy equally.", "known_error": "They weren't checked against measurements. In four cells of various glasses, VASP's wavenumbers agreed within about 5 cm⁻¹ (root mean square). So small a cell describes the lowest band poorly, and overstates a localised mode's participation ratio.", "columns": ["per cent of the modes", "their mean diffusivity in mm²/s", "per cent of the conductivity at 300 K", "their mean participation ratio at Γ", "per cent of the infrared intensity at Γ, by the Born charges of every cell"], "by_wavenumber_per_cm": {"0 to 50": [1.5, 0.927, 5.9, 0.13, 0.2], "50 to 100": [9.9, 0.438, 18.1, 0.29, 1.0], "100 to 150": [13.1, 0.402, 21.7, 0.32, 1.4], "150 to 200": [9.2, 0.358, 13.2, 0.37, 1.6], "200 to 250": [6.9, 0.29, 7.7, 0.39, 2.7], "250 to 300": [6.4, 0.225, 5.3, 0.33, 5.9], "300 to 350": [7.4, 0.197, 5.1, 0.31, 11.7], "350 to 400": [7.0, 0.19, 4.3, 0.3, 14.3], "400 to 450": [7.7, 0.204, 4.7, 0.29, 22.1], "450 to 500": [7.8, 0.208, 4.5, 0.29, 16.2], "500 to 550": [7.6, 0.198, 3.9, 0.27, 10.3], "550 to 600": [7.2, 0.189, 3.2, 0.24, 6.8], "600 to 650": [5.3, 0.17, 1.9, 0.18, 3.5], "650 to 700": [2.6, 0.093, 0.5, 0.08, 1.8], "700 to 750": [0.3, 0.016, 0.0, 0.02, 0.3], "750 to 800": [0.1, 0.012, 0.0, 0.02, 0.1]}}, "dielectric_response": {"method": "Perturbation theory in r²SCAN+rVV10 by our DFT code, on a shifted 2×2×2 mesh, with the ions' part from the harmonic modes at Γ. One soft mode can dominate that part in a cell, so these are medians over every cell.", "known_error": "These weren't themselves checked against measurements. In 356 oxide cells both constants were a median 2% above those of a method in VASP, whose static constant erred by about 25% against measured oxides. That one was 1.6 to 1.8 times too high for five of nine films with much La or Zr, and only 0.4 to 0.6 of the four highest measured constants, those of Nb₂O₅, SrTa₂O₆, LaLuO₃ and a bismuth borate.", "electronic_dielectric_constant": 3.89, "static_dielectric_constant": 11.7, "mean_born_charges_e": {"Mg": 1.97, "O": -2.0, "Zn": 2.01}}, "run_times": ["r²SCAN+rVV10 relaxation, perturbation theory with a field and Allen–Feldman sums in our DFT code, 6 runs (100 atoms): 501 to 617 s each on 16 vCPUs (AMD EPYC)."]}